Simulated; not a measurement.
{"material": "amorphous W₇₀B₁₇Si₁₃", "family": "amorphous metals", "design": {"base": "W", "second": "B", "second_percent": 17, "third": "Si", "third_percent": 13, "fourth": null, "fourth_percent": 0}, "nominal_atomic_percent": {"B": 17.0, "Si": 13.0, "W": 70.0}, "method": "The learned potential PET-MAD-S 1.6 cooled 6 melts of about 100 atoms (starting temperature 4500 K) at 120 K/ps, with its pressure corrected to DFT's, to 45% of their starting temperature, and then to 300 K in a few ps. r²SCAN then relaxed each glass's atoms and volume at 0 K. So fast a quench leaves more disorder than a real glass has, and the composition may really crystallise or unmix. VASP then calculated the cells in r²SCAN at one k-point, without spin. A cell counts as relaxed if no force is over 0.15 eV/Å. A learned potential proposes how the ions follow a strain, and directions in which it slides are pinned. That can leave one cell's modulus a fifth too high. The moduli are Voigt's averages, an upper bound. Neighbours are counted within the mean of their solid-angle shells (but within 0.4 Å of the sum of their covalent radii for a pair of B or P with B, Si, P or Ge), and their means are over the atoms. The mean bond length is over all those pairs. The check against measurements used each kind of bond's median instead, and not this mean. The formation energy is from the elements' crystals and molecules, whose runs had their own cutoff and k-meshes, with no correction.", "check_against_measurements": {"summary": "Against measurements on amorphous metals, this method's mean error, and its root-mean-square error in a change, were: density 3% high and 9% (31 cases); Young's modulus 9% low and 17% (58 cases, and 2 with no value). Over amorphous materials of all sorts, they were 1% high and 2% for 50 bond lengths, and 1% high and 13% for 53 coordination numbers. No formation energy or thermal conductivity was compared. Magnetisations were compared almost only for alloys rich in Fe, Co and Ni. The spins start parallel, so a dilute alloy can keep a moment here and really be no ferromagnet, as Co₄₅Y₅₅ did, with 0.12 T.", "properties": {"density": {"bar": "missed, with an error in a change of 9%, against a bar of 5.5% and 80% for predicting no change", "least_change_taken_as_resolved": "10%"}, "Young's modulus": {"bar": "missed, with an error in a change of 17% (20% among films), against a bar of 11% and 81% for predicting no change", "least_change_taken_as_resolved": "22%"}}}, "caution": "Some of these results are doubtful; see the notes after them.", "density_g_per_cm3": {"mean": 15.794, "standard_error": 0.02, "cells": 6}, "youngs_modulus_gpa": null, "mean_coordination": {"mean": 11.937, "standard_error": 0.04, "cells": 6}, "mean_bond_length_angstrom": {"mean": 2.753, "standard_error": 0.004, "cells": 6}, "formation_energy_ev_per_atom": {"mean": 0.142, "standard_error": 0.006, "cells": 6}, "reuss_lower_bound_on_youngs_modulus_gpa": null, "neighbours": {"B": {"B": {"number": 0.49, "median_distance_angstrom": 1.845}, "Si": {"number": 0.137, "median_distance_angstrom": 2.162}, "W": {"number": 7.48, "median_distance_angstrom": 2.34}}, "Si": {"B": {"number": 0.179, "median_distance_angstrom": 2.162}, "Si": {"number": 1.103, "median_distance_angstrom": 2.78}, "W": {"number": 8.987, "median_distance_angstrom": 2.635}}, "W": {"B": {"number": 1.817, "median_distance_angstrom": 2.34}, "Si": {"number": 1.669, "median_distance_angstrom": 2.635}, "W": {"number": 9.69, "median_distance_angstrom": 2.908}}}, "notes_on_the_results": {"why_null": "Values of youngs_modulus_gpa and reuss_lower_bound_on_youngs_modulus_gpa that aren't known to be sound are left out.", "remarks": ["For Si–Si, over half of the pairs counted lie more than 0.4 Å beyond the sum of their covalent radii, so the figures may take in near contacts as well as bonds."]}, "run_times": ["melt and quench on the learned potential PET-MAD-S 1.6, 6 runs (97 to 103 atoms): 3,797 to 4,619 s each on 4 vCPUs (Intel Xeon).", "r²SCAN relaxation in VASP, 6 runs (97 to 103 atoms): 958 to 2,052 s each on 16 vCPUs (AMD EPYC, Intel Xeon).", "r²SCAN elastic constants in VASP, 6 runs (97 to 103 atoms): 1,395 to 2,702 s each on 16 vCPUs (AMD EPYC, Intel Xeon)."]}